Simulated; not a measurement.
{"material": "amorphous Sb₂₁Te₅₄.₅Se₂₄.₅", "family": "chalcogenide glasses", "design": {"Ge": 0, "As": 0, "Sb": 21, "Si": 0, "Ga": 0, "chalcogens": {"Te": 69, "Se": 31}}, "nominal_atomic_percent": {"Sb": 21, "Te": 54.51, "Se": 24.49}, "method": "One small cell of this glass, which a learned potential quenched from the melt. r²SCAN-D3 in the DFT code relaxed the atoms without spin, in a cell whose volume the potential had set, and HSE06 was run on the result. A gap lies between a cell's highest filled and lowest empty levels at Γ. The gap without tail states leaves about four orbitals per hundred atoms out of each band. The formation energy is from the elements' crystals, with no correction. The quench is many orders of magnitude faster than any real melt's, and the glass has no hydrogen or pores, so a deposited film may be denser or lighter. This composition may crystallise or unmix when it is really melted. In tests r²SCAN-D3 lowered the potential's resting cells by 20 to 75 meV/atom, so the potential's structures are approximate. No glass with Sb and without Ge was compared with measurements. In such selenides this potential has given Sb four Se at 2.72 Å, where measured Ge–Ga–Sb–Se glasses have three at 2.58 Å, so this network may be its artefact.", "check_against_measurements": "None of these values has been checked against measurements.", "atoms_in_the_cell": {"Sb": 16, "Se": 19, "Te": 42}, "shows_crystalline_order": false, "formation_energy_ev_per_atom": -0.013, "r2scan_gap_ev": 0.521, "r2scan_gap_without_tail_states_ev": 1.032, "hse06_gap_ev": 0.711, "hse06_gap_without_tail_states_ev": 1.353, "relaxation": {"converged": true, "steps": 32, "energy_change_ev": -4.228, "largest_force_left_ev_per_angstrom": 0.052}, "structure_from_the_learned_potential": {"cubic_cell_side_angstrom": 13.728, "positions_angstrom": {"Sb": [[7.675, 11.947, 11.845], [4.022, 6.249, 9.276], [3.858, 11.985, 10.339], [8.203, 7.923, 12.371], [12.494, 7.745, 5.197], [5.433, 5.552, 12.904], [4.228, 0.031, 5.078], [10.791, 4.081, 10.928], [4.608, 3.559, 6.734], [1.457, 10.981, 5.479], [12.301, 9.342, 1.017], [13.324, 6.446, 12.715], [10.073, 5.478, 7.446], [0.583, 3.497, 9.139], [2.977, 13.523, 1.339], [4.217, 1.97, 10.319]], "Se": [[8.551, 10.337, 13.728], [4.048, 11.379, 6.155], [0.473, 13.04, 0.569], [11.214, 4.989, 13.37], [5.178, 11.517, 12.53], [2.747, 5.334, 7.174], [7.758, 5.783, 0.269], [2.138, 8.14, 12.101], [10.781, 6.403, 3.552], [11.791, 8.494, 12.309], [1.992, 13.614, 3.762], [5.927, 3.874, 9.088], [1.393, 8.612, 6.608], [5.624, 7.965, 11.933], [0.058, 7.275, 1.455], [8.134, 10.012, 10.092], [10.398, 13.143, 9.62], [10.619, 8.069, 6.931], [2.399, 0.206, 11.28]], "Te": [[6.094, 10.517, 2.885], [8.114, 2.203, 11.514], [9.758, 8.21, 2.092], [0.701, 12.456, 7.957], [3.917, 6.422, 1.418], [12.165, 4.203, 5.456], [6.649, 7.617, 7.305], [9.187, 2.134, 0.396], [9.855, 2.445, 8.245], [11.085, 0.19, 13.435], [7.983, 2.357, 5.161], [2.785, 2.663, 0.648], [8.528, 10.399, 4.396], [1.221, 4.075, 4.261], [12.685, 5.832, 9.475], [12.988, 2.129, 11.212], [10.441, 11.765, 7.451], [4.14, 3.291, 3.626], [13.041, 10.259, 8.936], [2.232, 8.834, 3.438], [8.608, 6.038, 9.957], [3.312, 10.276, 1.302], [8.221, 12.685, 5.983], [10.186, 12.403, 1.881], [10.92, 2.794, 2.985], [2.017, 8.444, 9.568], [1.066, 10.804, 13.115], [12.106, 11.844, 11.112], [6.047, 13.259, 2.567], [7.764, 5.129, 5.729], [12.302, 10.462, 4.396], [5.57, 2.106, 12.912], [6.133, 7.04, 2.975], [2.515, 4.565, 11.121], [11.554, 0.221, 3.8], [12.299, 1.886, 7.059], [5.918, 13.575, 9.212], [0.22, 3.19, 1.868], [2.78, 1.459, 7.385], [6.243, 10.258, 8.363], [6.821, 2.891, 2.65], [4.738, 7.913, 5.224]]}}, "structure_relaxed_by_dft": {"cubic_cell_side_angstrom": 13.728, "positions_angstrom": {"Sb": [[7.68, 12.417, 11.403], [4.512, 6.052, 9.249], [3.81, 12.101, 10.74], [8.214, 8.544, 12.104], [12.152, 7.743, 4.972], [5.545, 5.868, 12.849], [4.23, 13.638, 5.246], [10.862, 4.239, 10.613], [4.585, 3.379, 6.69], [1.407, 11.086, 5.811], [12.129, 9.408, 0.7], [13.643, 6.466, 12.634], [9.88, 5.623, 7.145], [0.688, 3.694, 9.181], [2.878, 13.42, 1.362], [4.129, 2.007, 10.401]], "Se": [[8.803, 10.678, 13.454], [3.91, 11.358, 6.431], [0.332, 12.889, 0.76], [10.493, 5.013, 13.112], [5.51, 11.945, 12.734], [3.068, 5.483, 7.153], [7.337, 5.459, 1.01], [2.039, 8.037, 12.173], [10.431, 6.585, 3.33], [11.702, 8.145, 12.095], [2.045, 13.69, 3.857], [5.987, 3.765, 8.841], [1.203, 8.685, 6.817], [5.693, 8.509, 12.508], [13.453, 7.32, 1.394], [8.247, 10.03, 9.833], [10.706, 13.218, 9.777], [10.404, 8.177, 6.817], [2.4, 0.345, 11.6]], "Te": [[6.036, 9.178, 3.358], [8.01, 2.075, 11.356], [9.497, 8.482, 1.856], [0.64, 12.342, 8.536], [3.533, 6.377, 1.084], [13.114, 4.654, 5.925], [6.555, 7.465, 7.204], [9.477, 2.703, 13.684], [9.906, 2.311, 7.916], [11.49, 0.688, 13.393], [8.17, 1.76, 5.829], [3.044, 2.681, 0.91], [9.237, 10.474, 3.957], [1.239, 4.32, 4.01], [12.743, 6.037, 9.471], [13.239, 2.598, 11.48], [11.038, 12.379, 7.352], [4.729, 2.808, 3.162], [13.249, 9.946, 9.211], [1.853, 9.121, 3.534], [8.649, 6.172, 9.622], [3.145, 10.186, 1.35], [8.453, 12.52, 6.385], [10.196, 13.042, 1.696], [11.083, 3.139, 3.131], [2.185, 8.403, 9.513], [1.12, 10.734, 13.173], [11.393, 11.043, 11.06], [5.801, 12.454, 2.784], [7.621, 4.932, 5.476], [12.059, 10.433, 3.998], [5.565, 2.356, 12.893], [5.726, 6.202, 2.942], [2.688, 4.558, 11.039], [11.485, 0.517, 3.898], [12.486, 1.974, 6.905], [5.9, 13.446, 9.201], [13.44, 3.429, 1.772], [2.595, 1.416, 7.374], [5.95, 9.855, 8.713], [6.954, 1.26, 2.581], [4.429, 7.977, 5.321]]}}, "run_times": ["a learned potential's quench at 0.5 K/ps in LAMMPS, 4 melts to a run, 4 runs (400 atoms): 4,417 to 4,743 s each on 4 vCPUs (Intel Xeon).", "a learned potential's quench of 6 small cells in LAMMPS (77 atoms): 227 s on 4 vCPUs (AMD EPYC).", "r²SCAN-D3 relaxation, 6 runs (77 to 83 atoms): 301 to 667 s each on 16 vCPUs (AMD EPYC, Intel Xeon).", "r²SCAN-D3 single point, 6 runs (77 to 83 atoms): 9 to 18 s each on 16 vCPUs (AMD EPYC, Intel Xeon).", "HSE06 single point, 6 runs (77 to 83 atoms): 32 to 71 s each on 16 vCPUs (AMD EPYC, Intel Xeon)."]}